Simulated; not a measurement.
{"material": "amorphous Hf₆₃Ti₂₇Si₁₀ oxide", "family": "amorphous high-κ oxides", "design": {"base": "Hf", "second": "Ti", "second_percent": 27, "third": "Si", "third_percent": 10, "fourth": null, "fourth_percent": 0, "nitrogen": 0}, "nominal_atomic_percent": {"Hf": 21.0, "O": 66.67, "Si": 3.33, "Ti": 9.0}, "method": "One cell of this glass, which learned potentials quenched from the melt and DFT then relaxed. One cell's values scatter about the glass's. Springs kept the hot anions from pairing. So fast a quench leaves more disorder than a real glass has, and the composition may really crystallise or unmix. VASP then calculated the cells in r²SCAN+rVV10 at one k-point, without spin. A cell counts as relaxed if no force is over 0.15 eV/Å. A learned potential proposes how the ions follow a strain or a field, and directions in which it slides are pinned. That can leave one cell's modulus a fifth too high. The moduli are Voigt's averages, an upper bound. Neighbours are counted within 1.32 times the cation's usual distance to its three nearest anions, and their means are over the cations. The mean bond length averages each kind of bond's median. The formation energy is from the elements' crystals and molecules, whose runs had their own cutoff and k-meshes, with no correction. The electrons' responses are plain r²SCAN's. The spectrum is of independent electrons on a finer mesh, with the empty bands raised by HSE06's shift. Tauc's line is fitted where α is 30,000 to 200,000 per cm, and no gap is given where it ends well below the cells' lowest transitions. The index is at 633 nm, from ε∞ in a finite field, with that spectrum's dispersion.", "check_against_measurements": {"summary": "Against measurements on dense films and bulk glasses of oxides and oxynitrides, this method's mean error, and its root-mean-square error in a change, were: density 1% low and 5% (45 cases); Young's modulus 18% low and 21% (29 cases); index 1% high and 3% (34 cases); dielectric constant κ 3% low and 37% (76 cases); Tauc gap 13% low and 23% (31 cases, and 1 with no value). Over amorphous materials of all sorts, they were 1% high and 2% for 50 bond lengths, and 1% high and 13% for 53 coordination numbers. No formation energy or thermal conductivity was compared.", "properties": {"density": {"bar": "met", "least_change_taken_as_resolved": "12%"}, "Young's modulus": {"bar": "missed, with an error in a change of 21% (23% among films), against a bar of 11% and 64% for predicting no change", "least_change_taken_as_resolved": "26%"}, "refractive index": {"bar": "missed, with an error in a change of 4.1% among films, against a bar of 3.5% and 19% for predicting no change", "least_change_taken_as_resolved": "7%"}, "dielectric constant κ": {"bar": "missed, with an error in a change of 37% (45% among films), against a bar of 15% and 90% for predicting no change", "least_change_taken_as_resolved": "57%"}, "Tauc gap": {"bar": "missed, with an error in a change of 23%, against a bar of 9% and 39% for predicting no change", "least_change_taken_as_resolved": "26%"}, "mean bond length": {"bar": "missed, with an error in a change of 2.7% among films, against a bar of 2% and 22% for predicting no change", "least_change_taken_as_resolved": "4%"}, "mean coordination number": {"bar": "missed, with an error in a change of 13% (15% among films), against a bar of 10% and 69% for predicting no change", "least_change_taken_as_resolved": "17%"}}}, "atoms_in_the_cell": {"Hf": 21, "O": 66, "Si": 3, "Ti": 9}, "density_g_per_cm3": 7.219, "youngs_modulus_gpa": 116.795, "mean_coordination": 5.97, "mean_bond_length_angstrom": 2.029, "formation_energy_ev_per_atom": -3.528, "bulk_modulus_gpa": 107.319, "shear_modulus_gpa": 44.287, "failures": [], "structure_from_the_learned_potential": {"cubic_cell_side_angstrom": 10.719, "positions_angstrom": {"Hf": [[2.767, 1.781, 8.604], [8.588, 8.14, 1.488], [3.646, 4.233, 6.788], [4.039, 10.106, 0.258], [2.806, 9.204, 7.903], [7.952, 0.266, 0.055], [9.364, 7.219, 5.488], [8.397, 2.834, 4.988], [8.697, 10.072, 4.129], [0.413, 4.421, 6.725], [5.325, 7.839, 3.048], [0.85, 6.799, 2.304], [1.054, 2.971, 3.594], [7.473, 9.059, 8.243], [0.766, 10.353, 1.98], [1.361, 10.389, 5.072], [9.972, 1.601, 7.747], [1.963, 6.772, 5.584], [6.184, 0.647, 2.49], [6.011, 5.57, 9.327], [8.451, 3.79, 9.533]], "O": [[8.097, 8.888, 10.311], [3.926, 5.83, 5.48], [5.324, 3.79, 1.33], [10.265, 2.606, 5.869], [4.726, 0.489, 4.183], [6.007, 10.141, 0.858], [7.6, 1.208, 4.084], [6.841, 3.912, 5.765], [8.92, 1.821, 9.639], [0.984, 1.915, 1.706], [0.883, 8.919, 8.252], [2.986, 0.27, 6.643], [10.015, 0.326, 0.538], [2.139, 5.412, 7.3], [7.719, 4.471, 2.839], [0.593, 4.744, 2.424], [3.481, 8.397, 9.849], [5.588, 9.108, 7.182], [0.318, 6.997, 4.246], [10.089, 3.705, 8.313], [8.048, 1.965, 6.997], [7.621, 9.771, 5.89], [8.307, 10.087, 2.07], [1.589, 4.45, 4.926], [5.637, 0.893, 6.365], [2.166, 8.716, 5.931], [2.104, 6.672, 0.723], [1.953, 2.956, 7.212], [7.184, 6.658, 5.969], [9.107, 8.103, 7.461], [3.612, 7.447, 7.443], [10.635, 8.544, 1.604], [10.472, 0.291, 3.78], [6.76, 0.28, 8.944], [6.371, 7.355, 8.618], [2.199, 10.429, 0.687], [10.215, 9.168, 5.64], [2.157, 1.492, 4.503], [7.833, 5.159, 8.076], [2.905, 3.636, 2.647], [6.533, 3.223, 9.097], [9.216, 10.377, 8.215], [3.132, 2.871, 10.233], [9.549, 6.298, 1.675], [9.755, 3.619, 0.457], [4.091, 8.248, 1.51], [6.811, 7.135, 1.867], [0.187, 6.46, 6.592], [2.647, 6.477, 3.46], [7.434, 5.136, 0.072], [3.701, 0.044, 9.101], [5.174, 5.317, 7.564], [4.459, 2.534, 7.676], [7.28, 1.697, 1.231], [9.732, 3.122, 3.415], [4.351, 1.18, 1.559], [0.817, 1.551, 9.272], [0.379, 0.217, 6.864], [4.968, 8.154, 5.032], [1.871, 9.486, 3.364], [6.388, 9.522, 3.555], [9.092, 4.986, 5.72], [5.176, 5.753, 3.119], [4.106, 3.298, 5.017], [4.627, 6.104, 10.671], [8.686, 8.086, 3.709]], "Si": [[3.511, 7.235, 0.276], [10.295, 9.41, 7.375], [7.587, 5.159, 6.459]], "Ti": [[3.639, 4.972, 3.811], [6.378, 1.767, 7.882], [3.797, 2.87, 1.185], [10.7, 1.927, 0.146], [6.489, 5.143, 1.787], [3.934, 1.478, 5.459], [9.527, 4.474, 2.063], [5.856, 9.936, 5.465], [5.218, 7.226, 6.746]]}}, "structure_relaxed_by_dft": {"cubic_cell_side_angstrom": 10.695, "positions_angstrom": {"Hf": [[2.762, 1.761, 8.579], [8.543, 8.137, 1.464], [3.653, 4.188, 6.761], [4.046, 10.095, 0.262], [2.84, 9.18, 7.88], [7.944, 0.276, 0.011], [9.351, 7.196, 5.496], [8.387, 2.834, 4.966], [8.661, 10.033, 4.141], [0.434, 4.408, 6.709], [5.278, 7.802, 3.06], [0.833, 6.85, 2.337], [1.036, 2.959, 3.601], [7.433, 9.052, 8.187], [0.728, 10.336, 1.968], [1.334, 10.333, 5.047], [9.965, 1.608, 7.72], [1.991, 6.749, 5.615], [6.221, 0.628, 2.466], [6.005, 5.559, 9.312], [8.458, 3.817, 9.519]], "O": [[8.066, 8.873, 10.266], [3.951, 5.782, 5.463], [5.317, 3.785, 1.325], [10.282, 2.611, 5.817], [4.711, 0.428, 4.14], [6.023, 10.13, 0.815], [7.583, 1.195, 4.076], [6.811, 3.883, 5.775], [8.906, 1.843, 9.602], [0.949, 1.911, 1.718], [0.911, 8.925, 8.254], [2.98, 0.283, 6.623], [9.988, 0.327, 0.522], [2.157, 5.376, 7.294], [7.708, 4.479, 2.866], [0.591, 4.763, 2.467], [3.463, 8.381, 9.81], [5.501, 9.104, 7.179], [0.325, 6.968, 4.278], [10.076, 3.697, 8.278], [8.059, 1.94, 6.934], [7.579, 9.728, 5.92], [8.265, 10.073, 2.07], [1.634, 4.449, 4.91], [5.617, 0.905, 6.326], [2.155, 8.707, 5.927], [2.087, 6.675, 0.754], [1.949, 2.929, 7.178], [7.15, 6.641, 5.956], [9.091, 8.085, 7.463], [3.567, 7.388, 7.388], [10.576, 8.539, 1.553], [10.431, 0.288, 3.768], [6.745, 0.301, 8.882], [6.336, 7.344, 8.569], [2.217, 10.441, 0.739], [10.178, 9.15, 5.642], [2.147, 1.447, 4.44], [7.826, 5.172, 8.063], [2.885, 3.612, 2.643], [6.55, 3.232, 9.057], [9.199, 10.367, 8.222], [3.126, 2.836, 10.223], [9.524, 6.308, 1.693], [9.777, 3.646, 0.442], [4.093, 8.255, 1.492], [6.778, 7.129, 1.879], [0.205, 6.447, 6.606], [2.663, 6.51, 3.479], [7.42, 5.143, 0.088], [3.697, 0.043, 9.081], [5.159, 5.296, 7.556], [4.464, 2.537, 7.7], [7.308, 1.707, 1.215], [9.703, 3.109, 3.39], [4.38, 1.172, 1.563], [0.816, 1.554, 9.253], [0.38, 0.22, 6.833], [4.928, 8.126, 5.035], [1.765, 9.343, 3.345], [6.391, 9.468, 3.569], [9.068, 4.969, 5.707], [5.154, 5.739, 3.125], [4.092, 3.247, 4.984], [4.613, 6.099, 10.645], [8.685, 8.062, 3.717]], "Si": [[3.492, 7.229, 0.274], [10.279, 9.389, 7.392], [7.563, 5.143, 6.448]], "Ti": [[3.589, 4.963, 3.792], [6.374, 1.79, 7.825], [3.801, 2.85, 1.192], [10.673, 1.937, 0.144], [6.476, 5.148, 1.807], [3.899, 1.444, 5.388], [9.525, 4.488, 2.063], [5.812, 9.901, 5.452], [5.19, 7.182, 6.737]]}}, "run_times": ["melt and quench on the learned potential PET-MAD-S 1.6 (with VASP's single points, to correct its pressure), 6 runs (99 to 102 atoms): 7,643 to 8,958 s each on 4 vCPUs (AMD EPYC, Intel Xeon).", "r²SCAN+rVV10 relaxation in VASP, 6 runs (99 to 102 atoms): 485 to 2,100 s each on 16 vCPUs (AMD EPYC, Intel Xeon).", "r²SCAN response to a field in VASP, 4 runs (99 to 102 atoms): 884 to 2,368 s each on 16 vCPUs (AMD EPYC, Intel Xeon).", "r²SCAN+rVV10 force constants in VASP, 4 runs (99 to 102 atoms): 662 to 883 s each on 16 vCPUs (AMD EPYC, Intel Xeon).", "r²SCAN+rVV10 elastic constants in VASP, 6 runs (99 to 102 atoms): 850 to 2,751 s each on 16 vCPUs (AMD EPYC, Intel Xeon).", "HSE06 levels in VASP, 4 runs (99 to 102 atoms): 264 to 379 s each on 16 vCPUs (AMD EPYC).", "r²SCAN optical spectrum in VASP, 4 runs (99 to 102 atoms): 771 to 1,063 s each on 16 vCPUs (AMD EPYC)."]}